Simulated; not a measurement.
{"formula": "TeSeO4", "space_group": "Cc", "property": "Seebeck coefficient against doping and temperature", "of": {"carriers": "holes"}, "method": {"name": "Boltzmann equation at a constant relaxation time, on HSE06's bands with spin–orbit coupling, as our own script fitted them to its levels and r²SCAN's", "program": "The DFT code and BoltzTraP2 26.3.1", "known_error": "In our only tests with gaps over 1 eV in r²SCAN, on three oxides and TiCoSb, whose gaps reach 2.2 eV, it fell short of all 14 measured coefficients, typically by a third."}, "notes": ["BoltzTraP2 interpolated the bands from 633 k-points that symmetry leaves distinct, and misses further points near the edges by about 2 meV.", "Each mass is that of one parabolic band with as many holes and the same conductivity or Seebeck coefficient.", "The values without an axis are for grains of all orientations side by side. In so low a symmetry the axes are the conductivity's principal ones, which are found anew at each doping and temperature.", "While one sign of carrier conducts, the coefficient depends on how the relaxation time changes with energy, and not on its length. The second set of values has scattering in proportion to the density of states, which in doped crystals missed measurements by more, nearly always falling short, and sometimes had the wrong sign.", "Doping only moves the Fermi level in the static crystal's bands, which is crude at 10²¹ per cm³. Phonon drag and polarons are left out, and whether the crystal can be so doped or so heated isn't calculated.", "The remaining notes are on the crystal's structure and ground state.", "The gap in r²SCAN is typically 20 to 30% too narrow, by our tests.", "With spin–orbit coupling a gap in r²SCAN is usually too narrow, so it needn't be nearer the real one than the gap without."], "caution": "Some of these results are doubtful; see the notes after them.", "structure": {"cell": {"a": 8.078, "b": 12.558, "c": 4.461, "beta": 123.4}, "sites": [["Te", "4a", 0, 0.1107, 0], ["Se", "4a", 0.0015, 0.3777, 0.2584], ["O", "4a", 0.1882, 0.3902, 0.1808], ["O", "4a", 0.3147, 0.1068, 0.3124], ["O", "4a", 0.4979, 0.4528, 0.885], ["O", "4a", 0.4988, 0.2544, 0.8238]], "relaxed_in": "r²SCAN", "starting_structure": "a measured one from the Crystallography Open Database"}, "values": {"net_doping_per_cm3": [1e+18, 1e+19, 1e+20, 1e+21], "seebeck_coefficient_microvolt_per_K": {"300 K": [676, 478, 284, 110], "600 K": [751, 553, 355, 161], "900 K": [788, 589, 391, 195]}, "seebeck_coefficient_with_scattering_by_density_of_states_microvolt_per_K": {"300 K": [611, 413, 222, 80], "600 K": [717, 519, 323, 148], "900 K": [776, 578, 381, 195]}, "seebeck_coefficient_by_axis_microvolt_per_K": {"best conducting": {"300 K": [672, 474, 279, 102], "600 K": [744, 546, 348, 156], "900 K": [788, 590, 392, 198]}, "second": {"300 K": [685, 487, 293, 121], "600 K": [758, 560, 362, 166], "900 K": [784, 586, 387, 187]}, "third": {"300 K": [676, 478, 286, 122], "600 K": [765, 567, 370, 178], "900 K": [800, 602, 404, 206]}}, "conductivity_over_relaxation_time_1e18_per_ohm_m_s": {"300 K": [0.015, 0.15, 1.5, 13], "600 K": [0.012, 0.12, 1.2, 11], "900 K": [0.011, 0.11, 1.1, 9.9]}, "conductivity_over_relaxation_time_by_axis_1e18_per_ohm_m_s": {"best conducting": {"300 K": [0.028, 0.28, 2.7, 23], "600 K": [0.021, 0.21, 2.1, 18], "900 K": [0.018, 0.18, 1.8, 16]}, "second": {"300 K": [0.015, 0.15, 1.5, 14], "600 K": [0.013, 0.13, 1.3, 12], "900 K": [0.012, 0.12, 1.1, 11]}, "third": {"300 K": [0.0033, 0.033, 0.32, 2.8], "600 K": [0.0028, 0.028, 0.28, 2.7], "900 K": [0.0026, 0.026, 0.26, 2.5]}}, "fermi_level_below_the_valence_band_top_eV": {"300 K": [-0.14, -0.08, -0.02, 0.07], "600 K": [-0.34, -0.22, -0.1, 0.04], "900 K": [-0.55, -0.37, -0.19, 0.01]}, "conductivity_mass_in_electron_masses": {"300 K": [1.8, 1.8, 1.9, 2.1], "600 K": [2.3, 2.3, 2.3, 2.5], "900 K": [2.6, 2.6, 2.7, 2.8]}, "seebeck_mass_in_electron_masses": {"300 K": [4.1, 4.1, 4.2, 4.1], "600 K": [3.7, 3.7, 3.7, 3.4], "900 K": [3.2, 3.2, 3.2, 3.1]}, "highest_power_factor_over_relaxation_time_1e10_W_per_m_K2_s": {"300 K": 18, "600 K": 29, "900 K": 37}, "doping_at_that_power_factor_per_cm3": {"300 K": 5e+20, "600 K": 8e+20, "900 K": 1e+21}, "seebeck_coefficient_at_that_power_factor_microvolt_per_K": {"300 K": 156, "600 K": 180, "900 K": 195}, "gap_of_these_bands_eV": 4.04}, "ground_state": {"method": "r²SCAN", "program": "dft", "energy_above_hull_meV_per_atom": 0, "magnetic_order": "none"}, "notes_on_the_results": {"notes": ["The bands are r²SCAN's, corrected by a fit to HSE06's own levels at 44 k-points. Near the edges the fit misses a point that is left out of it by about 4 meV, on average.", "The bands have a gap of 4.04 eV, against a gap of 3.28 eV in r²SCAN with spin–orbit coupling.", "Within 0.3 eV of their top, the valence bands have maxima at a point near k = (0.18, 0.48, −0.5) (2 valleys, with one spin), at a point near k = (0.17, 0.47, −0.5) (2 valleys, with one spin, 0.05 eV lower) and at a point near k = (0, 0.5, 0.5) (2 valleys, 0.21 eV lower). Here k is in the reciprocal axes of the conventional cell. Valleys with a barrier of under 15 meV between them count as one. Where the coupling parts the spins, a valley that is named for a point may lie beside it.", "The highest power factor is sought among the dopings of 10¹⁷ to 10²¹ per cm³ that give the coefficient the carriers' own sign, and leave the Fermi level within 0.5 eV of the gap. At 900 K it is still rising at one of those limits.", "The remaining notes are on the crystal's structure and ground state.", "The crystal's structure is within 0.1 Å of space group Ima2.", "The crystal's relaxation began in space group P1 with 12 atoms in the primitive cell, and ended within 0.03 Å of the higher symmetry of space group Cc."]}, "run_times": {"this_property": ["r²SCAN+SOC single point with band energies, 8 runs (12 atoms, 45 k-points): from 19 s (bands at 14 k-points) to 96 s (bands at 106 k-points) on 16 vCPUs (AMD EPYC), summing to 7.5 min.", "Gaussian-process model of a hybrid's correction to the bands, 3 runs: 4 to 5 s each on 4 vCPUs (AMD EPYC), summing to 13 s.", "HSE06+SOC single point with band energies, 2 runs (12 atoms, 24 k-points, light settings): 4.6 min (bands at 12 k-points) and 7.4 min (bands at 18 k-points) on 16 vCPUs (AMD EPYC).", "BoltzTraP2, band interpolation and Boltzmann transport (12 atoms, 12 bands, 633 irreducible k-points): 14 s on 4 vCPUs (AMD EPYC).", "BoltzTraP2, band interpolation and search for valleys (12 atoms, 12 bands, 633 irreducible k-points): 9 s on 4 vCPUs (AMD EPYC).", "Together these used 5.2 vCPU-hours."]}}